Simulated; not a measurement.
{"formula": "BaZn(BO3)F", "space_group": "P-6", "property": "Bader charges", "method": {"name": "r²SCAN, with Bader's analysis of the density", "program": "our DFT code", "known_error": "In our tests on over 100 crystals, our DFT code's and VASP's mean charges of an element differed by 0.01 e in the median, and by about 0.3 e at most, in perchlorates, where our DFT code's match a calculation with all the electrons."}, "notes": ["A Bader charge is not an oxidation state: in a salt it's usually smaller, and in an alloy it also counts how the atoms share the space.", "Our own script averages the atoms' charges, and gives any maximum of the density on a bond between two like atoms of a non-metal or metalloid to those atoms.", "The remaining notes are on the crystal's structure and ground state.", "The gap in r²SCAN is typically 20 to 30% too narrow, by our tests."], "values": {"mean_charges_e": {"Ba": 1.68, "Zn": 1.37, "B": 2.4, "O": -1.54, "F": -0.84}, "mean_basin_volumes_Å3": {"Ba": 24.3, "Zn": 9.5, "B": 1.9, "O": 15.1, "F": 14.2}}, "structure": {"cell": {"a": 5.061, "c": 4.294}, "sites": [["Ba", "1a", 0, 0, 0], ["Zn", "1d", "1/3", "2/3", 0.5], ["B", "1f", "2/3", "1/3", 0.5], ["O", "3k", 0.3836, 0.074, 0.5], ["F", "1c", "1/3", "2/3", 0]], "relaxed_in": "r²SCAN", "starting_structure": "a measured one from the Crystallography Open Database"}, "ground_state": {"method": "r²SCAN", "program": "our DFT code", "energy_above_hull_meV_per_atom": 8, "magnetic_order": "none"}, "run_times": {"this_property": ["Our DFT code, r²SCAN single point with Bader charges (7 atoms, 576 k-points): 6 s on 4 vCPUs (AMD EPYC)."]}}